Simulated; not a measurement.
{"material": "amorphous SiO₂/largely crystalline HfO₂ with an oxide layer of 50% Po and 50% Zr", "family": "dipole layers between amorphous silica and largely crystalline hafnia", "design": {"dopant": "Zr", "codopant": "Po", "share": 50}, "added_cations_1e14_per_cm2": {"Po": 3.63, "Zr": 3.63}, "method": "Learned potentials made this structure. NEP89 quenched the two films, and PET-MAD relaxed them, and then, with every mass set to 25 u, melted the middle of the stack at 5000 K, held it at 3200 K for 4.5 ps, cooled it to 1400 K in 9 ps and then to 100 K, and relaxed it. r²SCAN at 500 eV (PAW, Γ point, dipole correction) then relaxed it for up to 12 steps, towards 0.12 eV/Å. Atoms tagged 0 stayed where the potentials put them, and those tagged 2 moved as one body. The undoped stacks' and crystalline oxides' values were calculated beforehand in the DFT code, with the same PAW files. A threshold shift is the vacuum step of a blank, which is the same stack with a layer of HfO₂, less this stack's.", "check_against_measurements": "This method missed its check: for six elements, differences between mean shifts were 0.32 V off, where 0.25 was allowed and predicting no change gives 0.44. That supports a large change's direction, and not its size. The other quantities are unchecked. No measured shift was compared for Po. No measured shift was compared for Zr.", "limits": "There is no silicon channel, gate metal or fixed charge, and the layer was put at the interface by hand. The potentials have no explicit long-range electrostatics. PET-MAD's energies favour large dipoles more than r²SCAN's do, so it probably exaggerates differences between layers. The slab's free faces can set its gap. The melt's height is fixed by an assumed volume for each oxide, which the added thickness mostly repeats.", "note": "This is one small glass. Its step scatters from glass to glass by 0.6 to 1.2 V, depending on the layer, so only the mean of many is a prediction. A state's shares are as the DFT code divides it among the atoms, and another division would give other shares.", "zero_of_the_shifts": "The blank only adds HfO₂ to HfO₂, which should shift nothing, yet its vacuum step lies 0.26 ± 0.05 V from that of the stack with no layer, for an unknown cause. So the zero of these shifts is unsure by about that much, and those from the blank were mostly more negative than the measured ones.", "threshold_shift_of_all_cells_V": {"mean": -0.656, "standard_error": 0.065, "cells": 125, "mean_from_the_stack_with_no_layer": -0.385}, "r2SCAN": {"vacuum_step_hafnia_less_silica_eV": 0.324, "slab_gap_eV": 2.72, "highest_filled_state_shares": {"Si": 0.0, "O": 0.94, "Hf": 0.06, "Zr": 0.0, "Po": 0.0}, "lowest_empty_state_shares": {"Si": 0.0, "O": 0.43, "Hf": 0.04, "Zr": 0.03, "Po": 0.49}, "threshold_shift_V": -1.484, "largest_force_left_eV_per_angstrom": 0.502, "dopants": {"Po": {"effective_coordination_number": 3.49, "oxygen_bond_angstrom": 2.046, "share_of_its_oxygens_on_Si": 0.0, "share_of_its_oxygens_on_Hf": 0.62}, "Zr": {"effective_coordination_number": 5.55, "oxygen_bond_angstrom": 2.1, "share_of_its_oxygens_on_Si": 0.1, "share_of_its_oxygens_on_Hf": 0.7}}, "Si_O_Si_bridges": 47, "oxygens_on_one_Si": 2, "O_O_bonds": 0}, "structure_from_the_learned_potentials": {"cell_angstrom": [10.5, 10.5, 30.0], "elements": "Si Si O O Si O Si O Si Si O O O O O O Si O O Si O O Si O O O O O Si O O O O Si O O Si Si O O Si O Si Si O O Si Si O O O O O O Si O O O O O O O Si O O Si O Si Si O O Si O O O O O O Hf O Hf O O O Hf O O O O O O O Hf O O Hf O O O Hf O Hf Hf Hf Hf O Hf O Hf Hf O Hf O O O O O Hf O O Hf Hf O O Hf Hf O O O O O O O O O Hf Hf O O O Hf O Hf Hf O Zr O O Zr O O Po Zr O O O O O O O O Po Po Po O Zr O O", "tags": "010100001110000111011110010011111110011000011100010101100011100111101110222111122111211111221222111121221221211221212112212121111211122211211112111111111111111111111111", "positions_angstrom": [[4.026, 0.804, 6.27], [8.652, 4.37, 13.438], [7.85, 9.579, 5.424], [7.792, 6.562, 10.226], [6.425, 9.243, 6.181], [7.815, 1.216, 8.638], [9.622, 6.257, 6.099], [5.628, 2.714, 8.917], [4.897, 7.91, 11.063], [2.734, 2.526, 10.677], [1.48, 5.566, 11.72], [0.784, 2.546, 5.579], [5.471, 4.987, 5.63], [0.204, 5.222, 5.398], [9.85, 6.064, 7.718], [5.528, 7.734, 9.566], [6.669, 1.759, 9.625], [1.975, 10.067, 9.837], [6.724, 6.075, 7.691], [6.478, 6.431, 9.248], [10.413, 4.467, 9.901], [3.668, 3.806, 10.377], [0.538, 4.277, 11.395], [9.876, 7.841, 5.752], [8.093, 5.905, 5.589], [1.868, 9.915, 12.695], [2.8, 4.302, 5.518], [1.184, 4.244, 7.592], [7.627, 6.931, 11.814], [5.768, 0.533, 10.18], [1.628, 6.284, 9.184], [2.204, 2.068, 9.237], [9.864, 4.093, 12.428], [4.749, 4.039, 9.196], [5.688, 5.16, 9.84], [3.598, 0.368, 7.803], [8.024, 10.09, 8.547], [1.962, 6.745, 10.702], [6.053, 7.319, 12.056], [4.524, 2.376, 6.114], [1.084, 0.961, 5.882], [5.212, 10.276, 5.797], [9.383, 9.387, 5.994], [8.759, 9.708, 11.508], [1.902, 5.536, 15.073], [3.527, 1.345, 11.42], [1.238, 4.073, 5.98], [2.177, 0.593, 8.592], [4.113, 4.438, 7.771], [7.98, 8.107, 18.411], [6.049, 7.687, 5.783], [3.507, 7.074, 11.056], [2.629, 0.649, 5.401], [8.089, 9.522, 10.043], [7.261, 1.792, 12.369], [6.734, 9.429, 7.784], [9.28, 9.691, 7.599], [1.032, 0.646, 7.47], [7.356, 2.476, 10.902], [1.483, 2.974, 11.582], [1.06, 8.009, 11.072], [10.432, 10.447, 5.3], [4.257, 4.004, 6.213], [8.11, 0.4, 12.412], [7.897, 5.709, 12.853], [1.249, 9.61, 11.254], [10.25, 10.21, 11.24], [0.467, 5.274, 8.612], [4.873, 0.476, 11.53], [8.528, 8.243, 12.201], [4.58, 9.39, 11.658], [6.55, 6.152, 6.096], [5.515, 9.764, 23.888], [7.981, 8.345, 22.545], [2.965, 9.888, 24.001], [10.314, 0.996, 14.772], [0.617, 1.671, 18.478], [0.351, 1.158, 22.079], [2.252, 2.95, 18.358], [10.488, 9.916, 24.044], [9.817, 1.341, 23.691], [2.741, 1.453, 14.721], [7.18, 1.333, 18.632], [0.054, 8.458, 18.588], [9.584, 4.679, 23.558], [0.106, 8.364, 21.914], [8.75, 5.264, 18.152], [9.044, 3.13, 20.277], [2.302, 2.672, 20.346], [0.638, 6.488, 20.274], [3.076, 6.545, 23.928], [8.005, 4.493, 22.374], [3.861, 0.972, 20.358], [0.58, 3.004, 23.837], [8.45, 6.371, 24.019], [6.736, 9.949, 22.318], [9.237, 2.579, 17.045], [0.605, 4.393, 18.652], [5.4, 4.947, 21.796], [1.804, 6.474, 18.685], [5.544, 1.289, 22.082], [4.256, 8.201, 20.211], [4.22, 8.227, 23.439], [1.91, 3.0, 22.312], [6.781, 9.854, 18.19], [2.733, 8.254, 22.025], [1.621, 9.951, 22.394], [5.669, 8.421, 16.838], [4.272, 1.041, 23.692], [9.16, 1.736, 19.006], [4.348, 6.587, 14.213], [9.642, 8.02, 23.596], [0.39, 6.431, 23.9], [5.554, 7.759, 21.75], [2.81, 4.792, 22.084], [7.329, 9.633, 20.305], [5.797, 1.731, 24.7], [4.657, 4.914, 19.808], [8.373, 6.549, 20.69], [8.667, 2.951, 24.4], [6.946, 6.319, 22.501], [9.635, 5.007, 20.092], [8.056, 0.861, 22.97], [0.445, 6.498, 17.016], [4.339, 4.928, 23.593], [6.99, 6.255, 17.864], [5.534, 6.766, 19.264], [3.041, 0.874, 18.401], [6.818, 2.821, 16.061], [3.496, 3.005, 23.762], [2.188, 10.035, 20.389], [8.544, 10.186, 16.86], [3.096, 4.888, 18.435], [5.568, 6.757, 23.875], [2.75, 1.136, 22.17], [1.703, 6.455, 22.33], [5.762, 2.518, 17.628], [4.902, 9.76, 19.014], [6.028, 4.284, 24.379], [0.245, 4.664, 21.919], [1.114, 10.249, 18.735], [3.212, 6.462, 20.329], [9.035, 8.476, 20.133], [6.857, 2.798, 23.46], [1.602, 10.086, 16.769], [3.767, 9.759, 17.098], [5.746, 1.25, 12.686], [5.43, 0.504, 16.914], [9.792, 8.188, 16.611], [9.197, 4.535, 14.922], [9.74, 10.454, 19.765], [6.112, 7.429, 15.056], [1.416, 10.408, 14.698], [0.397, 8.49, 14.953], [2.903, 8.231, 18.345], [7.747, 2.971, 13.369], [3.88, 2.964, 16.858], [8.18, 7.188, 16.038], [4.658, 2.718, 19.526], [1.379, 3.368, 16.36], [6.162, 4.444, 18.482], [2.985, 3.436, 15.101], [2.417, 7.253, 14.169], [8.404, 1.408, 15.592], [4.559, 9.839, 21.462], [10.17, 4.618, 16.706], [6.014, 5.789, 16.156], [3.244, 8.91, 15.209]]}, "structure_after_r2SCAN": {"cell_angstrom": [10.5, 10.5, 30.0], "elements": "Si Si O O Si O Si O Si Si O O O O O O Si O O Si O O Si O O O O O Si O O O O Si O O Si Si O O Si O Si Si O O Si Si O O O O O O Si O O O O O O O Si O O Si O Si Si O O Si O O O O O O Hf O Hf O O O Hf O O O O O O O Hf O O Hf O O O Hf O Hf Hf Hf Hf O Hf O Hf Hf O Hf O O O O O Hf O O Hf Hf O O Hf Hf O O O O O O O O O Hf Hf O O O Hf O Hf Hf O Zr O O Zr O O Po Zr O O O O O O O O Po Po Po O Zr O O", "tags": "010100001110000111011110010011111110011000011100010101100011100111101110222111122111211111221222111121221221211221212112212121111211122211211112111111111111111111111111", "positions_angstrom": [[4.026, 0.804, 6.27], [8.602, 4.317, 13.419], [7.85, 9.579, 5.424], [7.811, 6.546, 10.188], [6.425, 9.243, 6.181], [7.815, 1.216, 8.638], [9.622, 6.257, 6.099], [5.628, 2.714, 8.917], [4.886, 7.861, 11.08], [2.735, 2.52, 10.68], [1.435, 5.546, 11.744], [0.784, 2.546, 5.579], [5.471, 4.987, 5.63], [0.204, 5.222, 5.398], [9.85, 6.064, 7.718], [5.523, 7.721, 9.571], [6.651, 1.737, 9.62], [1.98, 10.074, 9.846], [6.724, 6.075, 7.691], [6.475, 6.43, 9.245], [10.4, 4.452, 9.896], [3.665, 3.803, 10.377], [0.512, 4.246, 11.396], [9.876, 7.841, 5.752], [8.093, 5.905, 5.589], [1.69, 10.034, 12.748], [2.8, 4.302, 5.518], [1.184, 4.244, 7.592], [7.652, 6.897, 11.78], [5.738, 0.514, 10.156], [1.594, 6.292, 9.217], [2.215, 2.067, 9.232], [9.865, 4.033, 12.462], [4.748, 4.037, 9.2], [5.694, 5.152, 9.836], [3.598, 0.368, 7.803], [8.024, 10.09, 8.547], [1.967, 6.72, 10.74], [6.102, 7.33, 12.03], [4.524, 2.376, 6.114], [1.084, 0.961, 5.882], [5.212, 10.276, 5.797], [9.383, 9.387, 5.994], [8.751, 9.659, 11.47], [2.267, 5.973, 15.572], [3.533, 1.344, 11.421], [1.238, 4.073, 5.98], [2.177, 0.593, 8.592], [4.113, 4.438, 7.771], [7.647, 8.144, 18.429], [6.049, 7.687, 5.783], [3.531, 6.98, 11.013], [2.629, 0.649, 5.401], [8.027, 9.493, 10.031], [7.255, 1.719, 12.361], [6.734, 9.429, 7.784], [9.28, 9.691, 7.599], [1.032, 0.646, 7.47], [7.343, 2.423, 10.906], [1.47, 2.955, 11.566], [1.147, 8.022, 11.163], [10.432, 10.447, 5.3], [4.257, 4.004, 6.213], [8.127, 0.342, 12.401], [7.891, 5.641, 12.768], [1.232, 9.642, 11.27], [10.213, 10.164, 11.094], [0.467, 5.274, 8.612], [4.851, 0.43, 11.511], [8.581, 8.19, 12.166], [4.52, 9.353, 11.624], [6.55, 6.152, 6.096], [5.186, 9.88, 23.921], [7.652, 8.461, 22.578], [2.636, 10.004, 24.034], [9.946, 1.237, 14.817], [0.278, 1.736, 18.567], [0.024, 1.283, 22.108], [1.866, 3.039, 18.404], [10.159, 10.032, 24.077], [9.488, 1.457, 23.724], [2.4, 1.67, 14.713], [6.865, 1.416, 18.675], [-0.257, 8.577, 18.465], [9.255, 4.795, 23.591], [-0.191, 8.431, 21.959], [8.252, 5.342, 18.24], [8.658, 3.178, 20.362], [2.008, 2.82, 20.383], [0.058, 6.687, 20.129], [2.748, 6.662, 23.962], [7.676, 4.609, 22.407], [3.559, 1.098, 20.422], [0.252, 3.12, 23.871], [8.121, 6.487, 24.052], [6.408, 10.066, 22.351], [8.882, 2.586, 17.169], [0.16, 4.45, 18.731], [5.053, 5.063, 21.814], [1.373, 6.598, 18.639], [5.216, 1.405, 22.115], [3.83, 8.319, 20.268], [3.891, 8.344, 23.472], [1.581, 3.116, 22.345], [6.454, 9.922, 18.28], [2.404, 8.371, 22.058], [1.292, 10.067, 22.428], [5.357, 8.517, 16.894], [3.943, 1.157, 23.725], [8.839, 1.746, 19.148], [4.197, 7.105, 13.809], [9.313, 8.136, 23.629], [0.061, 6.547, 23.933], [5.172, 7.844, 21.763], [2.481, 4.909, 22.118], [7.042, 9.696, 20.334], [5.469, 1.848, 24.733], [4.228, 5.02, 19.85], [7.936, 6.646, 20.755], [8.338, 3.067, 24.433], [6.617, 6.436, 22.535], [9.184, 5.088, 20.178], [7.727, 0.977, 23.003], [-0.009, 6.504, 16.965], [4.011, 5.044, 23.626], [6.493, 6.373, 17.857], [5.069, 6.869, 19.275], [2.738, 1.007, 18.472], [6.52, 2.929, 16.116], [3.167, 3.121, 23.796], [1.878, 10.131, 20.422], [8.15, 10.224, 16.874], [2.669, 4.975, 18.498], [5.24, 6.873, 23.909], [2.421, 1.253, 22.204], [1.374, 6.571, 22.364], [5.426, 2.611, 17.678], [4.564, 9.843, 19.066], [5.699, 4.4, 24.413], [-0.086, 4.836, 21.923], [0.836, 10.312, 18.744], [2.699, 6.597, 20.347], [8.761, 8.485, 20.13], [6.528, 2.914, 23.493], [1.366, 10.373, 16.764], [3.463, 9.91, 17.149], [5.755, 1.143, 12.682], [5.121, 0.616, 16.959], [9.377, 8.242, 16.606], [9.03, 4.524, 14.926], [9.467, 10.458, 19.827], [5.82, 7.609, 15.064], [1.052, 10.624, 14.749], [-0.056, 8.796, 15.041], [2.485, 8.392, 18.356], [7.696, 2.917, 13.358], [3.532, 3.055, 16.901], [7.781, 7.17, 16.03], [4.372, 2.824, 19.587], [1.002, 3.583, 16.41], [5.692, 4.586, 18.45], [2.613, 3.596, 15.214], [2.266, 7.452, 14.293], [8.048, 1.494, 15.695], [4.228, 9.948, 21.514], [9.654, 4.644, 16.875], [5.489, 5.969, 16.093], [2.959, 9.095, 15.266]]}, "run_times": ["melt and quench of 2 cells with the learned potential PET-MAD, 64 runs (168 atoms): 2,238 to 5,325 s each on 4 vCPUs (AMD EPYC, Intel Xeon).", "r²SCAN relaxation, 127 runs (168 atoms): 553 to 5,381 s each on 16 vCPUs (AMD EPYC, Intel Xeon).", "HSE06 single point, 4 runs (168 atoms): 785 to 1,457 s each on 16 vCPUs (AMD EPYC, Intel Xeon)."]}